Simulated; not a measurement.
{"formula": "PuWN3", "space_group": "R3c", "property": "band gap", "method": {"name": "HSE06, without phonons or spin–orbit coupling", "program": "dft", "known_error": "We have no test on such magnets, and in our tests on four magnetic dioxides of actinides HSE06 missed the measured gap by 0.3 eV on average."}, "notes": ["The least direct gap is taken within one spin.", "HSE06 with spin–orbit coupling isn't set up here for magnets.", "Spin–orbit coupling, which is left out, splits a partly filled f shell, and may change this gap markedly.", "Coordinates of k are in the reciprocal axes of the conventional cell.", "The remaining notes are on the crystal's structure and ground state.", "A partly filled 5f shell has several states in r²SCAN, and a calculation can end in one that is up to 0.1 eV per atom above the lowest, with another gap and another ranking of the magnetic orders. In our tests, r²SCAN's volumes for metals with moments on plutonium ran from 6% too small to 10% too large.", "The ground state's moments on plutonium are the spins alone, without the orbital moments that spin–orbit coupling brings. The real moments on plutonium, and their order, may be quite different, and in many such metals they vanish.", "DFT can miss strong correlation in the 5f bands of plutonium, so the real states at the Fermi level may be quite different.", "r²SCAN can give a metal moments that are too large, or that the real one lacks, and can choose the wrong order."], "caution": "The crystal's structure or ground state is in some doubt; see the notes after the results.", "values": {"band_gap_eV": 0.92, "gap_type": "between opposite spins", "valence_top_at": "zone-boundary point k = (0, 0.5, 1)", "conduction_bottom_at": "Γ", "least_direct_gap_eV": 1.34, "least_direct_gap_at": "Γ", "band_gap_with_spin_orbit_eV": null}, "structure": {"cell": {"a": 5.603, "c": 13.834}, "sites": [["Pu", "6a", 0, 0, 0], ["W", "6a", 0, 0, 0.2404], ["N", "18b", 0.1013, 0.3377, 0.3042]], "relaxed_in": "r²SCAN", "starting_structure": "a calculated one, made by putting other elements into a structure from the Materials Project or the Crystallography Open Database and relaxing it with the learned potential PET-OMat"}, "ground_state": {"method": "r²SCAN", "program": "dft", "energy_above_hull_meV_per_atom": 19, "band_gap_eV": 0.0, "band_gap_with_spin_orbit_eV": 0.0, "magnetic_order": "ferromagnetic", "kind_of_order_is_decided_in_this_method": false}, "notes_on_the_results": {"notes": ["The valence top is in the majority spin, and the conduction bottom in the other.", "The structure was relaxed as a metal's, since r²SCAN leaves it no gap.", "The remaining notes are on the crystal's structure and ground state.", "The crystal lies 19 meV per atom above another structure of this formula, one from Alexandria in space group Ama2.", "The magnetic order is undecided, since an order that lay near or below parallel spins in rougher runs has no final run on this structure.", "A distortion to a lower symmetry strains the crystal by up to 2.8% and shifts atoms by up to 0.09 Å, which is averaged out in the structure that is given.", "The ground state's bands, in r²SCAN, touch or overlap only slightly, and that functional can close a real gap.", "Spin–orbit coupling takes the ground state's density of states at the Fermi level from 0.04 to 0.00 per eV per atom."]}, "run_times": {"this_property": ["HSE06 single point with band energies, 2 runs (10 atoms, 5×5×5 k-mesh, bands at 11 k-points, spin-polarised): 4.7 to 5.0 min each on 16 vCPUs (AMD EPYC).", "PBEsol+U single point, 2 runs (10 atoms, 3×3×3 k-mesh, spin-polarised): 12 to 28 s each on 4 vCPUs (Intel Xeon).", "PBEsol+U search for the lowest filling of the orbitals (10 atoms, 3×3×3 k-mesh, spin-polarised, light settings): 26 s on 4 vCPUs (Intel Xeon).", "Together these used 2.7 vCPU-hours."]}}